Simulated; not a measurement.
{"material": "amorphous Si₆₆Zr₂₂Al₁₂ oxynitride with 66% N", "nominal_atomic_percent": {"Al": 4.88, "N": 39.16, "O": 20.17, "Si": 26.84, "Zr": 8.95}, "how_its_cells_were_made": "The learned potential PET-MAD-S 1.6 cooled 6 melts of about 100 atoms (starting temperature 3800 to 4300 K) at 84 to 94 K/ps, with its pressure corrected to DFT's, to 45% of their starting temperature, and then to 300 K in a few ps. VASP, in r²SCAN+rVV10 without spin, then relaxed each glass's atoms and volume at 0 K. Springs kept the hot anions from pairing. So fast a quench leaves more disorder than a real glass has, and the composition may really crystallise or unmix.", "cell": "Number 4 of 6. One cell's values scatter about the glass's.", "atoms_in_the_cell": {"Al": 5, "N": 41, "O": 20, "Si": 28, "Zr": 9}, "structure": {"method": "A learned potential's quench, last relaxed in r²SCAN+rVV10 by our DFT code.", "cubic_cell_side_angstrom": 10.727, "positions_angstrom": {"Al": [[8.58, 5.29, 10.6], [8.15, 9.12, 8.23], [1.57, 0.6, 6.41], [8.19, 9.08, 1.41], [2.34, 7.7, 10.17]], "N": [[9.38, 4.0, 1.16], [7.65, 10.46, 7.02], [0.36, 10.3, 7.42], [2.37, 1.88, 7.56], [5.69, 4.89, 3.81], [0.67, 7.82, 6.15], [7.8, 4.83, 8.91], [5.73, 9.1, 0.64], [5.78, 8.99, 5.98], [10.36, 5.32, 5.62], [0.73, 8.68, 9.91], [1.79, 7.64, 1.33], [8.57, 0.27, 1.02], [3.9, 2.78, 2.71], [8.44, 1.99, 4.95], [2.37, 6.13, 9.34], [4.94, 4.21, 8.2], [1.1, 0.25, 1.78], [5.63, 2.48, 5.08], [2.04, 7.9, 3.93], [9.14, 7.95, 7.14], [4.43, 4.28, 0.74], [7.23, 9.52, 3.03], [5.7, 6.41, 9.97], [1.07, 3.69, 9.06], [2.77, 4.42, 6.44], [10.57, 6.03, 0.04], [8.46, 4.98, 3.51], [9.73, 0.85, 3.16], [9.23, 10.36, 9.2], [3.38, 10.49, 0.97], [3.02, 5.5, 2.97], [9.99, 8.88, 1.71], [7.15, 7.0, 4.97], [1.06, 0.74, 9.77], [0.38, 1.78, 5.65], [3.24, 8.06, 6.87], [5.58, 6.53, 7.3], [6.78, 2.87, 2.41], [7.27, 2.34, 7.42], [7.15, 5.21, 1.02]], "O": [[0.3, 5.78, 2.8], [0.04, 5.72, 8.0], [5.09, 6.7, 1.92], [3.81, 8.48, 9.72], [6.83, 0.72, 9.49], [10.63, 3.44, 3.7], [4.48, 6.99, 4.7], [5.1, 0.73, 7.17], [9.58, 9.94, 5.35], [2.83, 2.09, 10.64], [8.67, 2.35, 9.8], [4.46, 0.04, 9.32], [2.2, 10.06, 5.25], [4.4, 9.38, 3.16], [7.96, 7.84, 0.13], [1.58, 4.08, 1.3], [6.54, 8.7, 8.84], [7.39, 4.43, 5.87], [9.65, 3.0, 7.55], [5.75, 0.62, 1.99]], "Si": [[6.14, 5.43, 8.53], [8.31, 3.28, 8.47], [0.21, 10.12, 9.15], [0.9, 5.36, 9.38], [4.59, 6.1, 3.37], [6.57, 0.82, 7.83], [0.11, 4.79, 1.32], [10.07, 4.93, 4.05], [0.2, 7.95, 0.64], [10.3, 6.63, 6.7], [10.18, 10.65, 1.86], [10.11, 2.01, 4.31], [7.2, 5.4, 4.56], [2.02, 0.64, 0.45], [8.36, 0.77, 10.13], [3.14, 4.18, 1.89], [5.54, 5.57, 0.75], [7.93, 4.18, 2.07], [2.19, 8.36, 5.58], [10.34, 9.06, 6.49], [7.16, 2.82, 5.75], [5.69, 9.7, 2.27], [5.41, 3.22, 3.56], [1.84, 2.19, 9.18], [4.36, 9.78, 10.55], [6.42, 7.92, 10.29], [5.66, 7.3, 5.81], [1.84, 6.71, 2.8]], "Zr": [[4.77, 2.13, 0.95], [2.46, 9.64, 2.85], [0.86, 3.71, 6.83], [7.62, 9.01, 5.17], [9.31, 1.02, 6.83], [4.66, 9.31, 7.66], [7.67, 1.05, 2.97], [4.19, 2.91, 6.88], [3.51, 5.93, 7.61]]}}, "density": {"method": "The volume that VASP's r²SCAN+rVV10 gave after the learned potential's quench.", "known_error": "It was 4% from the measured density (root mean square) in 45 oxide glasses and dense films.", "g_per_cm3": 3.55}, "thermal_conductivity": {"method": "Calculated by the harmonic theory of Allen and Feldman, in r²SCAN+rVV10 without spin, by our plane-wave PAW DFT code. That relaxed the cell's atoms again at its volume, to 0.003 eV/Å, and found its force constants by perturbation theory, at 500 eV and Γ. They were interpolated to 4×4×4 wavevectors, with the long-ranged forces of the Born charges. A mode's diffusivity sums its couplings to the others by the heat flux, and we gave that sum's delta function a Gaussian's standard deviation of 1.6 meV, which is four spacings of the lower half of the modes. The modes have Bose–Einstein statistics, and the structure is frozen at every temperature. Anharmonicity, the long free paths of sound waves, any electrons' heat and a film's interfaces are left out.", "known_error": "It usually reads low, and it failed its check on films. For about 55 bulk oxide glasses at room temperature, it gave a median 0.8 of the measured value, and 0.65 to 1.1 for eight in ten. About a quarter of those were measured as diffusivities, which we multiplied by our own heat capacities. For 19 oxide and nitride films the median was 0.8 too, but that range was 0.5 to 1.6, and it predicted the changes between one laboratory's films no better than assuming none. In–Zn and In–Ga–Zn oxides read 0.45 to 0.75, and no oxide of Hf or Zr could be checked. Other temperatures are nearly unchecked, and the cold values can be much lower still, as Si₃N₄'s was at 100 K.", "at_300_k_w_per_m_k": 0.958, "along_x_y_and_z_at_300_k_w_per_m_k": [0.96, 0.98, 0.935], "by_temperature_w_per_m_k": {"100 K": 0.4, "150 K": 0.602, "200 K": 0.756, "250 K": 0.871, "300 K": 0.958, "400 K": 1.07, "500 K": 1.14, "600 K": 1.19}}, "dielectric_response": {"method": "Perturbation theory in r²SCAN+rVV10 by our DFT code, on a shifted 2×2×2 mesh, with the ions' part from the harmonic modes at Γ. One soft mode can dominate that part in a cell.", "known_error": "These weren't themselves checked against measurements. In 356 oxide cells both constants were a median 2% above those of a method in VASP, whose static constant erred by about 25% against measured oxides. That one was 1.6 to 1.8 times too high for five of nine films with much La or Zr, and only 0.4 to 0.6 of the four highest measured constants, those of Nb₂O₅, SrTa₂O₆, LaLuO₃ and a bismuth borate.", "electronic_dielectric_constant": 4.27, "static_dielectric_constant": 11.5, "mean_born_charges_e": {"Al": 2.79, "N": -2.5, "O": -2.12, "Si": 3.26, "Zr": 4.44}}, "run_times": ["r²SCAN+rVV10 relaxation, perturbation theory with a field and Allen–Feldman sums in our DFT code (103 atoms): 410 s on 16 vCPUs (AMD EPYC)."]}